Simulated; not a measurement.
{"formula": "ZrTa3Fe8", "space_group": "R3m", "property": "magnetocrystalline anisotropy and orbital moments", "method": {"name": "r²SCAN with spin–orbit coupling, in the projected form, by second variation, summed by tetrahedra, without the spins' canting", "program": "dft", "known_error": "On 20 ferromagnetic metals in our tests, given their measured structures and orders, it had the measured easy direction for 16 and the anisotropy constant within a factor of two for 10, but another order can reverse its sign. r²SCAN has no unique form for spins that can tilt. On 60 random magnets with small cells, in the DFT code but with smearing, older PAW data and coarser k-meshes, the spin–orbit part in its multicollinear form, which we trust less, differed from the projected form's by a median of 21%, and had the other sign for 6."}, "notes": ["With so heavy an element, second variation can be a third off a self-consistent result.", "The anisotropy is for 0 K, and includes the dipolar energy. We haven't tested the orbital moments against measurements.", "An element's sites are numbered as they come in the structure.", "The remaining notes are on the crystal's structure and ground state.", "r²SCAN puts the magnetic metals Cr, Fe and Co too low in energy beside many of their compounds, so one that has been made can seem unstable, most of all where that element is among its competing phases.", "r²SCAN can give a metal moments that are too large, or that the real one lacks, and can choose the wrong order."], "values": {"anisotropy_constant_MJ_per_m3": -0.88, "anisotropy_energy_meV_per_magnetic_atom": -0.11, "easy_plane_at_right_angles_to": "c", "direction_is_clear_of_the_k_point_error": true, "field_that_turns_it_out_of_the_plane_T": 2.0, "spin_magnetisation_T": 1.12, "orbital_moments_μB": {"spins along c": {"Zr": -0.031, "Ta1": 0.02, "Ta2": 0.019, "Ta3": 0.001, "Fe1": 0.068, "Fe2": 0.087, "Fe3": 0.045, "Fe4": 0.052}, "spins along a": {"Zr": -0.031, "Ta1": 0.008, "Ta2": 0.015, "Ta3": 0.015, "Fe1": 0.048, "Fe2": 0.042, "Fe3": 0.059, "Fe4": 0.061}}}, "structure": {"cell": {"a": 4.887, "c": 23.97}, "sites": [["Zr", "3a", 0, 0, 0], ["Ta", "3a", 0, 0, 0.127], ["Ta", "3a", 0, 0, 0.4986], ["Ta", "3a", 0, 0, 0.6216], ["Fe", "3a", 0, 0, 0.3116], ["Fe", "3a", 0, 0, 0.8122], ["Fe", "9b", 0.1667, 0.8333, 0.3962], ["Fe", "9b", 0.1669, 0.8331, 0.8946]], "relaxed_in": "r²SCAN", "starting_structure": "a calculated one from the Alexandria database"}, "ground_state": {"method": "r²SCAN", "program": "dft", "energy_above_hull_meV_per_atom": 18, "magnetic_order": "ferrimagnetic"}, "notes_on_the_results": {"notes": ["Spin–orbit coupling is added to the collinear state by second variation. In r²SCAN the spin moments within atomic spheres are Zr −0.49, Ta1 −0.35, Ta2 −0.25, Ta3 −0.54, Fe1 2.42, Fe2 2.42, Fe3 2.43, Fe4 2.41 μB. The magnetic atoms are taken to be those of Fe1, Fe2, Fe3 and Fe4.", "The spins lie in the plane at right angles to c. Along c they cost 0.113 meV per magnetic atom more, so K = −0.88 MJ/m³, to within about 0.05 from the k-points and how they are summed.", "In meV per magnetic atom, the energy along a less that along c is made of −0.109 from spin–orbit coupling in second variation with smearing, −0.004 from removing the smearing and +0.000 from the dipolar fields between the atoms (without a sample's shape). Half the change in each element's spin–orbit energy is Zr −0.014, Ta −0.068, Fe −0.002. That splits what two elements cause together equally between them, and would add up to the first part if second order were exact.", "Orbital moments are means over a site's atoms, projected on orthogonalised (Löwdin) atomic orbitals, in second variation, and positive where parallel to the atom's spin.", "As a magnet it has no easy axis, and so no magnetic hardness.", "The dipolar part is summed over the spin density of the run without spin–orbit coupling. It leaves out each atom's field on itself, taking an atom to be all the points that lie nearest to it.", "In its projected form, r²SCAN sees the spin density only along the direction that is being tested, so a tilt of the spins away from that direction has no exchange field. Symmetry lets the spins cant when they lie along some of these directions. The projected form leaves out the energy of that canting, which can exceed the whole anisotropy, and reverse its sign.", "The finest k-mesh has 6,912 points. The directions' energies are summed on it by tetrahedra, which have no smearing but converge more slowly with the k-mesh. The density, the spin and orbital moments and the elements' shares have a Gaussian smearing of 0.1 eV. The PAW data and the cutoff, of 561 eV, are the defaults of the DFT code."]}, "run_times": {"this_property": ["r²SCAN single point (12 atoms, 256 k-points, spin-polarised): 2.3 min on 8 vCPUs (Intel Xeon).", "NumPy and SciPy, dipolar sum over the spin density: 6 s on 8 vCPUs (Intel Xeon).", "r²SCAN single point with force-theorem magnetic anisotropy, continued from the converged state, 2 runs (12 atoms, 256 k-points, spin-polarised): 6.3 min (2,048-point k-mesh for the non-self-consistent bands) and 13 min (6,912-point k-mesh for the non-self-consistent bands) on 8 vCPUs (Intel Xeon).", "Together these used 3.0 vCPU-hours."]}}